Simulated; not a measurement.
{"formula": "K2CaMnI6", "space_group": "R-3", "property": "refractive index and optical absorption", "method": {"name": "r²SCAN+U+rVV10 by independent particles, moved to HSE06's gap, without excitons, local fields, phonons or spin–orbit coupling", "program": "dft", "known_error": "We have no test on magnets, and in our tests on 54 other crystals with direct gaps over 1.2 eV, it missed the refractive index measured below the gap by 3% on average."}, "notes": ["In a magnet one shift for all transitions is crude, and those within an ion's own shell, which colour many such crystals, are missing. If p, d or f levels of I form a band edge, spin–orbit coupling mixes them, which can brighten a weak or forbidden transition, though not one that parity forbids, and can shrink the spread between polarisations.", "Spin–orbit coupling, which is left out, narrows the band gap by an estimated 0.22 eV, and may move the onsets by as much.", "The onsets share the error of HSE06's gap. We have no test on such salts of divalent manganese, and in our tests on ten ionic halides without moments, to which it gave 4 to 6 eV, HSE06 was 1.1 to 2.6 eV narrower than the measured band gap.", "The remaining notes are on the crystal's structure and ground state.", "In our tests on five chlorides and bromides, the gap in r²SCAN with a U was up to 1.5 eV too narrow.", "With spin–orbit coupling a gap in r²SCAN+U+rVV10 is usually too narrow, so it needn't be nearer the real one than the gap without.", "r²SCAN+U+rVV10 can choose the wrong magnetic order, or give one to a crystal that really has none."], "caution": "The crystal's structure or ground state is in some doubt; see the notes after the results.", "values": {"refractive_index_at_long_wavelengths": 1.92, "electronic_permittivity": 3.7, "refractive_index_at_589_nm": 1.98, "refractive_index_at_589_nm_by_polarisation": {"across c": 1.99, "along c": 1.98}, "birefringence_at_long_wavelengths": 0.005, "birefringence_at_589_nm": 0.004, "abbe_number": 21, "onset_of_direct_absorption_at_1_per_μm_eV": 4.32, "onset_above_band_gap_eV": 0.05, "onset_of_direct_absorption_at_10_per_μm_eV": 4.53, "direct_absorption_at_589_nm_per_μm": 0, "efficiency_of_an_ideal_solar_cell_0.5_μm_thick_by_direct_absorption_percent": 0.0}, "structure": {"cell": {"a": 8.294, "c": 20.003}, "sites": [["K", "6c", 0, 0, 0.2787], ["Ca", "3a", 0, 0, 0], ["Mn", "3b", 0, 0, 0.5], ["I", "18f", 0.0137, 0.4165, 0.2484]], "relaxed_in": "r²SCAN+U+rVV10 (U = 1.7 eV on Mn)", "starting_structure": "a calculated one from the Alexandria database"}, "ground_state": {"method": "r²SCAN+U+rVV10", "program": "dft", "energy_above_hull_meV_per_atom": 51, "magnetic_order": "antiferromagnetic"}, "notes_on_the_results": {"notes": ["Every transition is moved up by 0.59 eV, which makes the least direct gap 4.29 eV, as in HSE06. That is also its band gap, to within 0.02 eV.", "The transition across r²SCAN+U+rVV10's least direct gap is weak: its Kane energy 2|p|²/m is 0.55 eV, as a mean over polarisations (0.00 across c and 1.7 along c). The first transition at that point whose mean Kane energy is 1 eV or more lies 0.44 eV higher.", "Some polarisation reaches 1 per μm at 4.29 eV, and at 4.39 eV all of them do, a spread of 0.10 eV. By axis, it is first reached at 4.39 eV across c and 4.29 eV along c.", "Up to 11 eV, the mean ε₂, smoothed by 0.1 eV, has peaks of 2.8 at 4.9 eV, 6.3 at 6.8 eV and 5.6 at 8.0 eV.", "The remaining notes are on the crystal's structure and ground state.", "The spins lie 8.2 Å or more apart and hardly couple, so they would be paramagnetic at all but the lowest temperatures.", "The ground state's band edges weren't searched for again with spin–orbit coupling, so its gap with that may be too wide."]}, "run_times": {"this_property": ["HSE06 single point with band energies (20 atoms, 16 k-points, bands at 4 k-points, spin-polarised): 52 s on 32 vCPUs (AMD EPYC).", "r²SCAN+U+rVV10 single point with independent-particle optics (20 atoms, 49 k-points, 297 bands, k·p interpolation between the k-points, spin-polarised): 95 s on 16 vCPUs (AMD EPYC).", "r²SCAN+U+rVV10 single point with independent-particle optics (20 atoms, 49 k-points, 1 k-point for the optics, 80 empty bands, spin-polarised): 38 s on 16 vCPUs (AMD EPYC).", "Together these used 63 vCPU-minutes."]}}